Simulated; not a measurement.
{"formula": "YCuTe2", "space_group": "P3m1", "property": "point defect", "of": {"defect": "interstitial Cu"}, "method": {"name": "DD-RSH-CAM supercell at one k-point, with the atoms held where r²SCAN+rVV10 left them after a search in PBEsol, and corrected for its size", "program": "VASP 6.6.1, with our DFT code for the band gap and the permittivities, and pydefect 0.10.1 for the correction"}, "notes": ["Charges from +3 to −1 were calculated, in a supercell of 48 atoms whose images lie 11.0 Å apart. There, at one mean-value k-point, away from Γ, VASP relaxed ten defect structures with PBEsol, and then, with r²SCAN+rVV10, the best at each charge that the defect held. A relaxation stops, often at its first step in the second functional, once it is predicted to gain under 4 meV more in the first or 8 meV in the second, and that gain is counted. One that runs out of steps may have up to 50 meV left. The size correction (after Kumagai and Oba) uses a static permittivity of 13.5 to 18.2 by axis.", "Where Cu has a partly filled d or f shell, its levels are less sure, since its structures and spins come from semilocal functionals, and a hybrid too can misplace such a shell.", "Only its likeliest places were calculated, so a lower one may have been missed. Only the nearest neighbours are listed, so longer bonds may be left out.", "A shallow level's depth isn't the hybrid's own, since the model takes its mass and permittivity from the study in r²SCAN.", "The remaining notes are on the crystal's structure and ground state.", "r²SCAN+rVV10 puts Cu's and Ag's filled d levels too high, so such a compound's gap is typically 0.6 to 1.1 eV too narrow, and can close.", "With spin–orbit coupling a gap in r²SCAN+rVV10 is usually too narrow, so it needn't be nearer the real one than the gap without."], "caution": "The crystal's structure or ground state is in some doubt; see the notes after the results.", "structure": {"cell": {"a": 4.323, "c": 6.856}, "sites": [["Y", "1a", 0, 0, 0], ["Cu", "1b", "1/3", "2/3", 0.3732], ["Te", "1b", "1/3", "2/3", 0.7523], ["Te", "1c", "2/3", "1/3", 0.2771]], "relaxed_in": "r²SCAN+rVV10", "starting_structure": "a calculated one from the Open Quantum Materials Database"}, "values": {"host_band_gap_eV": 1.2, "stable_charges": [1, 0], "transition_levels": [{"charges": "+1/0", "above_valence_band_eV": 1.17, "below_conduction_band_eV": 0.03, "kind": "shallow donor"}]}, "ground_state": {"method": "r²SCAN+rVV10", "program": "our DFT code", "energy_above_hull_meV_per_atom": 29, "magnetic_order": "none"}, "notes_on_the_results": {"notes": ["VASP then ran DD-RSH-CAM on two of the defect's structures and on the perfect cell, with the atoms held. Those are the states that were stable in r²SCAN or might become so, with any other spin that lay lowest in PBEsol but that neither of the two could hold, and the hybrid hasn't tested any other charge. The valence-band top is the perfect cell's highest level, moved by r²SCAN's step from its k-point to the true top, and the gap of 1.2 eV is DD-RSH-CAM's by our DFT code. These values leave out spin–orbit coupling, which narrows the ground state's gap by 0.23 eV. DD-RSH-CAM's share of exact exchange falls from 100% at short range to 9% at long range, which is the inverse of the crystal's electronic permittivity, and is half way between at 0.4 Å. In our tests DD-RSH-CAM gives Cu₂O its measured gap, but makes those of CuCl, CuBr and CuI 0.5 to 0.8 eV too wide.", "As the Fermi level rises through the gap, the defect's charge goes from +1 to 0. (+1/0) is shallow: no deeper state of its electron was found, and a hydrogen-like model with a calculated band mass of 0.52 free-electron masses binds it by roughly 0.026 eV. No negative state was found to be stable in the gap.", "Counting from the valence-band top, the study from r²SCAN+rVV10's energies, in HSE06's gap of 1.1 eV, has (+1/0) shallow, about 0.026 eV from the conduction-band bottom by a hydrogen-like model.", "At a charge of +1, it has 4 Te at 2.57 to 2.79 Å.", "The remaining notes are on the crystal's structure and ground state.", "Another structure of this formula, one from the Materials Project in space group P2/m, lies 7 meV per atom below the crystal."], "on_the_method": {"known_error": "This sort of defect wasn't checked systematically, but donors' levels deeper than 0.1 eV were 0.4 eV from measured ones on average, and anion vacancies' 0.2 eV."}}, "run_times": {"this_property": ["Our DFT code, r²SCAN DFPT permittivity and Born charges with their ground state (4 atoms, 196 k-points, 700-point k-mesh for the density and further k-points of its own for the field's response): 65 s on 4 vCPUs (AMD EPYC).", "Our DFT code, RPA@r²SCAN dielectric matrix at one q-point with its ground state (4 atoms, 9 k-points, 996 empty bands, 150 eV screening cutoff): 17 s on 16 vCPUs (AMD EPYC).", "Our DFT code, DD-RSH-CAM single point, 2 runs (4 atoms, 196 k-points): 31 s each on 16 vCPUs (AMD EPYC).", "Our DFT code, DD-RSH-CAM's screened stand-in single point with band energies (4 atoms, 196 k-points, bands at 3 k-points): 49 s on 16 vCPUs (AMD EPYC).", "Our DFT code, r²SCAN single point, 2 runs (4 atoms): 6 s (108 k-points) and 9 s (450 k-points) on 4 vCPUs (AMD EPYC).", "Our DFT code, r²SCAN single point with band energies, 3 runs (4 atoms, 243 k-points): from 10 s (bands at 12 k-points) to 15 s (bands at 142 k-points) on 4 vCPUs (AMD EPYC), summing to 36 s.", "Our DFT code, HSE06 single point with band energies (4 atoms, 196 k-points, bands at 3 k-points): 43 s on 16 vCPUs (AMD EPYC).", "Our DFT code, HSE06 single point (4 atoms, 196 k-points): 27 s on 16 vCPUs (AMD EPYC).", "Our DFT code, r²SCAN single point with band energies (4 atoms, 240 k-points, bands at 4 k-points): 5 s on 4 vCPUs (AMD EPYC).", "Our DFT code, r²SCAN DFPT Γ-point phonons, permittivity and Born charges with their ground state (4 atoms, 196 k-points, 700-point k-mesh for the density and further k-points of its own for the field's response): 81 s on 4 vCPUs (AMD EPYC).", "pydefect, finite-size charge corrections, 11 runs: 2 to 3 s each on 4 vCPUs (Intel Xeon), summing to 23 s.", "Its runs, timed or not, include those on the perfect crystal, and the semilocal search for the defect's structures."]}}